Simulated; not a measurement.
{"formula": "Li5ReO6", "space_group": "C2/m", "property": "point defect", "of": {"defect": "V on Li's site", "site": ["Li", "4g", 0, 0.3233, 0]}, "method": {"name": "HSE06 supercell at one k-point, with the atoms held where r²SCAN left them after a search in PBEsol, and corrected for its size", "program": "VASP 6.6.1, with our DFT code for the band gap and the permittivities, and pydefect 0.10.1 for the correction", "known_error": "Twelve levels of V to Ni in five semiconductors, none an oxide or halide, lay 0.2 eV too near the valence band on average and up to 0.75."}, "notes": ["The remaining notes are on the crystal's structure and ground state.", "The gap in r²SCAN is typically 20 to 30% too narrow, by our tests."], "caution": "Some of these results are doubtful; see the notes after them.", "structure": {"cell": {"a": 5.029, "b": 8.676, "c": 4.997, "beta": 110.03}, "sites": [["Li", "2a", 0, 0, 0], ["Li", "4g", 0, 0.3233, 0], ["Li", "4h", 0, 0.1663, 0.5], ["Re", "2d", 0, 0.5, 0.5], ["O", "4i", 0.2717, 0, 0.7266], ["O", "8j", 0.2304, 0.3468, 0.734]], "relaxed_in": "r²SCAN", "starting_structure": "a measured one from the Crystallography Open Database"}, "values": {"stable_charges": null, "transition_levels": null}, "ground_state": {"method": "r²SCAN", "program": "our DFT code", "energy_above_hull_meV_per_atom": 0, "magnetic_order": "none"}, "notes_on_the_results": {"notes": ["Charges from +4 to 0 were calculated, in a supercell of 96 atoms whose images lie 10.0 Å apart. There, at one mean-value k-point, away from Γ, VASP relaxed 31 defect structures with PBEsol, and then, with r²SCAN, the best at each charge that the defect held. A relaxation stops, often at its first step in the second functional, once it is predicted to gain under 4 meV more in the first or 8 meV in the second, and that gain is counted. One that runs out of steps may have up to 50 meV left. The size correction (after Kumagai and Oba) uses a static permittivity of 18 to 25 by axis. Of three sites it is on the one that is lowest at a charge of +4, by 0.93 and 1.19 eV in PBEsol. Its other charges were started only there, and on another site its levels may differ.", "VASP then ran HSE06 on five of the defect's structures and on the perfect cell, with the atoms held. Those are the states that were stable in r²SCAN or might become so, with any other spin that lay lowest in PBEsol but that neither of the two could hold, and the hybrid hasn't tested any other charge. The valence-band top is the perfect cell's highest level, moved by r²SCAN's step from its k-point to the true top, and the gap of 3.6 eV is HSE06's by our DFT code. These values leave out spin–orbit coupling, which narrows the ground state's gap by 0.08 eV.", "Its levels in HSE06 aren't settled, since not every run finished soundly.", "Counting from the valence-band top, the study from r²SCAN's energies, in the same gap, has (+4/+3) at 2.44 eV; (+3/+2) at 2.69 eV; (+2/+1) at 2.84 eV; (+1/0) at 3.41 eV.", "These further numbers aren't settled. By HSE06's own states, at +4, +3 and +2, (+4/+3) lies 1.52 eV below the conduction-band bottom, and (+3/+2) lies 0.90 eV below the conduction-band bottom."]}, "run_times": {"this_property": ["Our DFT code, r²SCAN single point (12 atoms, 100 k-points): 5 s on 4 vCPUs (AMD EPYC).", "Our DFT code, HSE06 single point with band energies (12 atoms, 100 k-points, bands at 6 k-points): 57 s on 16 vCPUs (Intel Xeon).", "Our DFT code, r²SCAN single point with band energies (12 atoms, 6×6×6 k-mesh, bands at 4 k-points): 5 s on 4 vCPUs (AMD EPYC).", "Our DFT code, r²SCAN DFPT Γ-point phonons, permittivity and Born charges with their ground state (12 atoms, 135 k-points, further k-points of its own for the field's response): 17 s on 16 vCPUs (AMD EPYC).", "pydefect, finite-size charge corrections, 30 runs: 2 to 3 s each on 4 vCPUs, summing to 76 s.", "Its runs, timed or not, include those on the perfect crystal, and the semilocal search for the defect's structures."]}}